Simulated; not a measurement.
{"formula": "Li2Cu2NpSe4", "space_group": "C2/m", "property": "orbital make-up of the electronic states", "method": {"name": "r²SCAN, with Löwdin's projections of the states", "program": "our DFT code", "known_error": "In our tests on 61 crystals, our DFT code and VASP agreed within 0.05 eV on a centre and 1 point on a share nine times in ten, but another choice of orbitals often changes a share by 10 to 60% of itself, and typically moves a centre by 0.1 eV, or by 0.3 for an early metal's d and 0.7 for a metal's p."}, "notes": ["Our DFT code projects the states on free atoms' orbitals, made orthogonal by Löwdin's method, and our own script averages over energy, so counts and shares are approximate.", "A shell's centre is the mean energy of the middle 80% of its filled states, over all its element's atoms, and its marks are the means around their 10% and 90% points. Its count includes its share of the bonds, so a formally empty shell has one too.", "Energies are from the valence-band top, and states are counted down to −12 eV, or −17 for Np 6d and Se 4p. A shell may have gaps between its marks, so its centre is a mean and needn't be a level. Weight in a distant band can pull a mark far out, and the centre too.", "In reality the 5f states of Np are much changed by spin–orbit coupling and by correlation, which are left out, so their figures are only a rough guide.", "The shares of the highest filled and the lowest empty state are means over any states that are degenerate with them. Those within 0.3 eV can differ, since a flatter band nearby can outweigh that state.", "The rest of the states lies in shells that aren't named, such as most elements' outer s, or in no orbital, as between the atoms. Most metals' empty p shells aren't projected on, so their neighbours' counts and shares take in part of that weight.", "The d shell of Np is wide enough to take in part of the neighbours' states, so its weight in the filled states can be too high.", "These states are calculated without spin–orbit coupling, which would split Se 4p, and could mix or swap the make-up of the band edges.", "The remaining notes are on the crystal's structure and ground state.", "A partly filled 5f shell has several states in r²SCAN, and a calculation can end in one that is up to 0.1 eV per atom above the lowest, with another gap and another ranking of the magnetic orders.", "The ground state's moments on neptunium are the spins alone, without the orbital moments that spin–orbit coupling brings. The real moments on neptunium, and their order, may be quite different, or they may vanish.", "r²SCAN puts the filled 5f levels of neptunium too high and the empty ones too low, so the real gap may be much wider than r²SCAN's.", "The ground state's two gaps alone don't show whether spin–orbit coupling has inverted the bands.", "With spin–orbit coupling a gap in r²SCAN is usually too narrow, unless the bands are inverted, so it needn't be nearer the real one than the gap without.", "r²SCAN can choose the wrong magnetic order, or give one to a crystal that really has none."], "caution": "The crystal's structure or ground state is in some doubt; see the notes after the results.", "values": {"filled_shells": {"Cu 3d": {"electrons_per_atom": 9.7, "centre_eV": -2.27, "lower_mark_eV": -3.8, "upper_mark_eV": -1.0}, "Np 6d": {"electrons_per_atom": 2.4, "centre_eV": null, "lower_mark_eV": null, "upper_mark_eV": -1.4}, "Np 5f": {"electrons_per_atom": 4.0, "centre_eV": -1.27, "lower_mark_eV": -2.5, "upper_mark_eV": -0.7}, "Se 4p": {"electrons_per_atom": 4.8, "centre_eV": -3.15, "lower_mark_eV": -4.9, "upper_mark_eV": -1.0}}, "shares_within_0.3_eV_of_the_valence_band_top_percent": {"Se 4p": 51, "Cu 3d": 38, "Np 5f": 6, "Np 6d": 2, "the rest": 2}, "shares_within_0.3_eV_of_the_conduction_band_bottom_percent": {"Np 5f": 79, "Se 4p": 12, "Cu 3d": 3, "Np 6d": 3, "the rest": 3}, "shares_of_the_highest_filled_state_percent": {"Se 4p": 56, "Cu 3d": 33, "Np 5f": 10, "the rest": 1}, "shares_of_the_lowest_empty_state_percent": {"Np 5f": 86, "Se 4p": 9, "Cu 3d": 1, "the rest": 4}}, "structure": {"cell": {"a": 14.657, "b": 3.935, "c": 7.702, "beta": 121.86}, "sites": [["Li", "4i", 0.1388, 0, 0.561], ["Cu", "4i", 0.318, 0, 0.0187], ["Np", "2a", 0, 0, 0], ["Se", "4i", 0.2267, 0, 0.2135], ["Se", "4i", 0.491, 0, 0.7257]], "relaxed_in": "r²SCAN", "starting_structure": "a calculated one from the Alexandria database"}, "ground_state": {"method": "r²SCAN", "program": "our DFT code", "energy_above_hull_meV_per_atom": 13, "magnetic_order": "antiferromagnetic", "kind_of_order_is_decided_in_this_method": false}, "notes_on_the_results": {"notes": ["Part of Np 6d lies far down, among the s bands, which pull its lower mark down to −13.2 eV, and can pull its centre too, which comes out at −4.47 eV, so neither is given as a value.", "The remaining notes are on the crystal's structure and ground state.", "The magnetic order is undecided, since the states that were compared may fill their orbitals differently."]}, "run_times": {"this_property": ["Our DFT code, r²SCAN single point with density of states (18 atoms, 8×8×8 k-mesh, 15×15×15 k-mesh for the density of states, spin-polarised): 31 min on 32 vCPUs (Intel Xeon)."]}}